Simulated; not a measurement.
{"formula": "YFe2Si3", "space_group": "Cmcm", "property": "relaxed structure and formation energy", "method": {"name": "r²SCAN", "program": "dft", "known_error": "On magnetic metals in our tests, it missed measured formation enthalpies by 0.08 eV per atom and volumes by 2% on average. Its competing phases and elements may have used any of our builds. Put on one zero, their energies agreed within 0.13 meV per atom in nine of ten, but about one magnetic run in fifty ended in another state."}, "notes": ["A learned potential took the relaxation's first steps, and DFT finished it. No distortion of lower symmetry was looked for, except any that an order of spins or orbitals brings, so the crystal may be unstable against one.", "The hull is built from a list of measured and predicted phases of these elements, in the same method. Most of those were relaxed by a learned potential and then loosely by DFT, which in a few left the potential's cell as it was.", "In our tests the cohesive energies of 22 transition metals missed by 0.4 eV per atom on average, and a compound carries its elements' errors in proportion.", "The states at the Fermi level are averaged over about 0.1 eV.", "A label such as Si1 counts that element's sites, in the structure's order.", "The formation energy is relative to hcp Y (ferromagnetic in r²SCAN, unlike the real metal; the moments lower that metal by about 40 meV per Y atom), ferromagnetic bcc Fe and diamond Si.", "Our list of phases has no other structure of this formula, so none was compared.", "r²SCAN puts the magnetic metals Cr, Fe and Co too low in energy beside many of their compounds, so one that has been made can seem unstable, most of all where that element is among its competing phases. In our tests, the formation energies of CoSb, Co₂P, Zr₂Co, HfCo₂, FeGe, FeSi and Cr₃Si lay about 0.1 to 0.2 eV per atom above measured ones, but those of Pt's alloys with Cr or Fe (CrPt₃, FePt, FePt₃ and Fe₃Pt) lay about as far below.", "r²SCAN can give a metal moments that are too large, or that the real one lacks, and can choose the wrong order."], "structure": {"cell": {"a": 9.495, "b": 7.397, "c": 4.943}, "sites": [["Y", "4c", 0, 0.1669, 0.25], ["Fe", "8e", 0.2983, 0, 0], ["Si", "4c", 0, 0.569, 0.25], ["Si", "8g", 0.1868, 0.7827, 0.25]], "relaxed_in": "r²SCAN", "before_relaxation": {"source": "a calculated one from the Alexandria database", "space_group": "Cmcm", "cell": {"a": 9.299, "b": 7.201, "c": 5.174}, "sites": [["Y", "4c", 0, 0.1594, 0.25], ["Fe", "8e", 0.2998, 0, 0], ["Si", "4c", 0, 0.5611, 0.25], ["Si", "8g", 0.1875, 0.7856, 0.25]]}}, "values": {"formation_energy_eV_per_atom": -0.459, "energy_above_hull_meV_per_atom": 61, "cohesive_energy_eV_per_atom": 5.03, "band_gap_eV": 0.0, "states_at_fermi_level_per_eV_per_atom": 0.48, "unenhanced_sommerfeld_coefficient_mJ_per_K2_per_mol_of_atoms": 1.13, "density_g_per_cm3": 5.45, "volume_Å3_per_atom": 14.47, "magnetic_order": "antiferromagnetic", "kind_of_order_is_decided_in_this_method": true, "net_moment_μB_per_formula_unit": 0.0, "dimensions_of_bonding": 3, "is_polar": false, "nearest_neighbours_Å": {"Fe–Si": 2.29, "Y–Si": 2.97}, "neighbours": {"Y": "11 Si at 2.97 to 3.35 Å, 8 Fe (4 at 3.33 and 4 at 3.36 Å) and 2 Y at 3.49 Å", "Fe": "6 Si (2 at 2.29, 2 at 2.34 and 2 at 2.43 Å), 2 Fe at 2.47 Å and 4 Y (2 at 3.33 and 2 at 3.36 Å)", "Si1": "4 Fe at 2.34 Å, 4 Si (2 at 2.38 and 2 at 2.67 Å) and 3 Y (1 at 2.97 and 2 at 3.15 Å)", "Si2": "4 Fe (2 at 2.29 and 2 at 2.43 Å), 1 Si at 2.38 Å and 4 Y (2 at 3.06, 1 at 3.09 and 1 at 3.35 Å) [2 more Si at 2.79 Å]"}, "lowest_mixture_of_other_formulas": [{"formula": "YFe2Si2", "space_group": "I4/mmm", "share_of_atoms": 0.417, "formation_energy_eV_per_atom": -0.578, "structure_is_from": "the Materials Project"}, {"formula": "YFeSi2", "space_group": "P2_1/m", "share_of_atoms": 0.333, "formation_energy_eV_per_atom": -0.625, "structure_is_by_analogy": true}, {"formula": "FeSi2", "space_group": "Cmce", "share_of_atoms": 0.25, "formation_energy_eV_per_atom": -0.284, "structure_is_from": "the Materials Project"}], "energy_above_that_mixture_meV_per_atom": 61}, "run_times": {"relaxation_and_ground_state": ["The learned potential PET-OMat, first guess at the structure, which DFT may not use (12 atoms): 8 s on 4 vCPUs (AMD EPYC).", "r²SCAN single point, 4 runs (12 atoms): from 9 s to 18 s (both of those: 288 k-points, light settings) on 4 vCPUs, summing to 60 s.", "r²SCAN single point, 34 runs (spin-polarised): from 6 s to 69 s (both of those: 12 atoms, 288 k-points, light settings) on 16 vCPUs, summing to 12 min.", "r²SCAN relaxation, 11 runs (spin-polarised): from 10 s (12 atoms, 216 k-points, 3 steps) to 31 s (12 atoms, 200 k-points, 6 steps) on 16 vCPUs (AMD EPYC), summing to 3.7 min.", "r²SCAN single point (12 atoms, 288 k-points, spin-polarised, light settings): 49 s on 16 vCPUs (AMD EPYC).", "r²SCAN single point with band energies (12 atoms, 490 k-points, bands at 222 k-points, spin-polarised): 38 s on 16 vCPUs (AMD EPYC).", "Together these used 4.7 vCPU-hours."]}}